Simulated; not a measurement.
{"formula": "C4H6Cl2N2OV", "space_group": "P-1", "property": "magnetic ground state among collinear orders", "method": {"name": "r²SCAN+rVV10", "program": "dft", "known_error": "On insulators without a U in our tests, it told rightly whether a magnet has a net moment or is an antiferromagnet in 124 of 135, missed measured ordered moments by 0.4 μB on average, and gave an order to 9 of 22 that really have none. Its competing phases and elements may have used any of our builds. Put on one zero, their energies agreed within 0.13 meV per atom in nine of ten, but about one magnetic run in fifty ended in another state."}, "notes": ["The moments are spins alone, and a site's is that within a sphere whose radius is about 0.4 of its atom's shortest bond.", "Without a U, the gap in r²SCAN+rVV10 of a compound with moments on an open d shell can be several times too narrow."], "caution": "Some of these results are doubtful; see the notes after them.", "structure": {"cell": {"a": 6.653, "b": 7.699, "c": 8.585, "alpha": 87.04, "beta": 70.37, "gamma": 77.51}, "sites": [["V", "2i", 0.1058, 0.0668, 0.1738], ["C", "2i", 0.2333, 0.1492, 0.5859], ["C", "2i", 0.3832, 0.2459, 0.4764], ["C", "2i", 0.3751, 0.3119, 0.9076], ["C", "2i", 0.5077, 0.4172, 0.7917], ["O", "2i", 0.2939, 0.9917, 0.2483], ["N", "2i", 0.1158, 0.0703, 0.6749], ["N", "2i", 0.2667, 0.2285, -0.0006], ["H", "2i", 0.3115, 0.3881, 0.4963], ["H", "2i", 0.4129, 0.2067, 0.3488], ["H", "2i", 0.4028, 0.5125, 0.7381], ["H", "2i", 0.4165, 0.5103, 0.1457], ["H", "2i", 0.3629, 0.6699, 0.3036], ["H", "2i", 0.5383, 0.2157, 0.5001], ["Cl", "2i", 0.0727, 0.679, 0.6564], ["Cl", "2i", 0.2069, 0.8367, 0.967]], "relaxed_in": "r²SCAN+rVV10", "starting_structure": "a measured one from the Crystallography Open Database"}, "values": {"magnetic_order": "ferromagnetic", "kind_of_order_is_decided_in_this_method": false, "net_moment_μB_per_formula_unit": 1.0, "magnetisation_T": 0.058, "site_moments_μB": {"V": 0.66, "O": -0.12}, "list_of_orders": [{"order": "spins opposed in none of the V–V pairs at 3.96 Å, none at 4.99 Å, none at 5.40 Å and all at 7.22 Å", "energy_meV_per_magnetic_atom": -0.2}, {"order": "spins opposed in none of the V–V pairs at 3.96 Å, none at 4.99 Å, all at 5.40 Å and all at 7.22 Å", "energy_meV_per_magnetic_atom": -0.2}, {"order": "spins opposed in none of the V–V pairs at 3.96 Å, all at 4.99 Å, none at 5.40 Å and all at 7.22 Å", "energy_meV_per_magnetic_atom": 0.0}, {"order": "parallel spins", "energy_meV_per_magnetic_atom": 0}, {"order": "spins opposed in all of the V–V pairs at 3.96 Å, none at 4.99 Å, none at 5.40 Å and none at 7.22 Å", "energy_meV_per_magnetic_atom": 0.1}]}, "ground_state": {"method": "r²SCAN+rVV10", "program": "dft", "energy_above_hull_meV_per_atom": 262}, "notes_on_the_results": {"notes": ["By their coarse meshes of k-points, the list's energies can be several meV off.", "The lowest orders that were compared lie within 1 meV per magnetic atom of each other, so in this method the crystal would order only below about 10 K, if at all, unless other pairs of spins couple more strongly.", "Its volume ends 8% smaller than in the measured structure from which it began. The calculation leaves out thermal and zero-point expansion.", "The magnetic order is undecided, since the lowest states are too close to rank with confidence. One of them has opposed spins and no net moment, and the values are for another.", "No state is clearly lower than this one, of those found from 22 collinear starts. The list's distances and energies, per V, are from rougher runs with fewer k-points, on the structure relaxed from parallel spins. With the full k-points, and relaxed only where that promised a gain, the best other state lies 0.2 meV per V lower. That is so slight that parallel spins are shown by convention. In the rougher runs, an opposed order at 0.0 meV per V has a gap in r²SCAN+rVV10 that is 0.06 eV wider than parallel spins'. The list leaves out further states, from 0.0 up."]}}